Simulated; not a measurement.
{"formula": "ZrCrSi", "space_group": "Pnma", "property": "shifts of the vibrations at Γ with pressure", "method": {"name": "harmonic modes at Γ, from force constants by displacements in r²SCAN, in cells with 2% less and more volume, with the shape and atoms relaxed, in the same magnetic order", "program": "The DFT code, with our own scripts for the modes and their slopes", "known_error": "In our only test on a metal, Sb, the slope was nearly twice the measured one, while in 14 insulators without moments, half of 62 measured slopes, all under 10 cm⁻¹ per GPa, were met within 0.4."}, "notes": ["A Grüneisen parameter is −d ln ν/d ln V, and a slope is that times the frequency over the bulk modulus, both at zero pressure and 0 K.", "In our tests, two codes' Grüneisen parameters differed by up to 0.15 for lines above 170 cm⁻¹, and mostly by up to 0.4 for those from 90 to 150, and none under 90 was compared. For a line near 90 cm⁻¹ that pressure softens fast, they were −5.9 and −4.4.", "In our tests on 20 non-magnetic metals in r²SCAN, 1.5 times the k-points along each axis changed the highest line's Grüneisen parameter by 3% or less in 18, and by 10 and 14% in the other two.", "The k-points can move a metal's low modes far: in our tests a denser mesh raised one by half in one metal, and made a large imaginary one real in another.", "The remaining notes are on the crystal's structure and ground state.", "A real form can lie above another if it is made at high pressure or temperature. DFT can also misrank two forms, as r²SCAN puts rutile above anatase, and hcp Co above bcc.", "r²SCAN puts the magnetic metals Cr, Fe and Co too low in energy beside many of their compounds, so one that has been made can seem unstable, most of all where that element is among its competing phases.", "r²SCAN can give a metal moments that are too large, or that the real one lacks, and can choose the wrong order.", "r²SCAN's large moments on Cr made several metals' volumes over 5% too large in our tests."], "caution": "Some of these results are doubtful; see the notes after them.", "structure": {"cell": {"a": 6.721, "b": 3.7, "c": 7.93}, "sites": [["Zr", "4c", 0.0324, 0.25, 0.1709], ["Cr", "4c", 0.1309, 0.25, 0.5586], ["Si", "4c", 0.2631, 0.25, 0.8643]], "relaxed_in": "r²SCAN", "starting_structure": "a calculated one from the Materials Project"}, "values": {"highest_mode_slope_cm-1_per_GPa": 4.4, "highest_mode_gruneisen_parameter": 1.46, "least_gruneisen_parameter_of_modes_from_50_cm-1": 0.7, "modes": [{"frequency_cm-1": 129, "symmetry": "Ag", "allowed_in": "Raman", "gruneisen_parameter": 0.7, "slope_cm-1_per_GPa": 0.8, "kinetic_energy_and_motion": "Zr 56%, Cr 30%"}, {"frequency_cm-1": 140, "symmetry": "B1g", "allowed_in": "Raman", "gruneisen_parameter": 1.3, "slope_cm-1_per_GPa": 1.4, "kinetic_energy_and_motion": "Zr 74%, Si 15%"}, {"frequency_cm-1": 146, "symmetry": "Ag", "allowed_in": "Raman", "gruneisen_parameter": 1.0, "slope_cm-1_per_GPa": 1.2, "kinetic_energy_and_motion": "Zr 65%, Si 22%"}, {"frequency_cm-1": 156, "symmetry": "B1u", "allowed_in": "infrared", "gruneisen_parameter": 1.4, "slope_cm-1_per_GPa": 1.7, "kinetic_energy_and_motion": "Zr 56%, Cr 31%"}, {"frequency_cm-1": 165, "symmetry": "B3u", "allowed_in": "infrared", "gruneisen_parameter": 1.4, "slope_cm-1_per_GPa": 1.8, "kinetic_energy_and_motion": "Zr 94%"}, {"frequency_cm-1": 169, "symmetry": "Au", "allowed_in": "neither Raman nor infrared", "gruneisen_parameter": 1.7, "slope_cm-1_per_GPa": 2.3, "kinetic_energy_and_motion": "Cr 66%, Zr 26%"}, {"frequency_cm-1": 175, "symmetry": "B3g", "allowed_in": "Raman", "gruneisen_parameter": 1.57, "slope_cm-1_per_GPa": 2.2, "kinetic_energy_and_motion": "Cr 70%, Zr 18%"}, {"frequency_cm-1": 175, "symmetry": "B2g", "allowed_in": "Raman", "gruneisen_parameter": 1.4, "slope_cm-1_per_GPa": 2.0, "kinetic_energy_and_motion": "Zr 96%"}, {"frequency_cm-1": 183, "symmetry": "Au", "allowed_in": "neither Raman nor infrared", "gruneisen_parameter": 1.68, "slope_cm-1_per_GPa": 2.5, "kinetic_energy_and_motion": "Zr 74%, Cr 24%"}, {"frequency_cm-1": 189, "symmetry": "B3g", "allowed_in": "Raman", "gruneisen_parameter": 1.56, "slope_cm-1_per_GPa": 2.4, "kinetic_energy_and_motion": "Zr 81%, Cr 17%"}, {"frequency_cm-1": 190, "symmetry": "B3u", "allowed_in": "infrared", "gruneisen_parameter": 1.22, "slope_cm-1_per_GPa": 1.9, "kinetic_energy_and_motion": "Cr 52%, Zr 36%"}, {"frequency_cm-1": 192, "symmetry": "B1g", "allowed_in": "Raman", "gruneisen_parameter": 1.7, "slope_cm-1_per_GPa": 2.6, "kinetic_energy_and_motion": "Cr 82%, Zr 16%"}, {"frequency_cm-1": 193, "symmetry": "B2g", "allowed_in": "Raman", "gruneisen_parameter": 1.77, "slope_cm-1_per_GPa": 2.8, "kinetic_energy_and_motion": "Zr 67%, Cr 28%"}, {"frequency_cm-1": 198, "symmetry": "B2g", "allowed_in": "Raman", "gruneisen_parameter": 1.48, "slope_cm-1_per_GPa": 2.4, "kinetic_energy_and_motion": "Cr 64%, Zr 27%"}, {"frequency_cm-1": 198, "symmetry": "Ag", "allowed_in": "Raman", "gruneisen_parameter": 1.77, "slope_cm-1_per_GPa": 2.8, "kinetic_energy_and_motion": "Zr 50%, Cr 45%"}, {"frequency_cm-1": 204, "symmetry": "B1u", "allowed_in": "infrared", "gruneisen_parameter": 1.49, "slope_cm-1_per_GPa": 2.4, "kinetic_energy_and_motion": "Cr 72%, Zr 28%"}, {"frequency_cm-1": 206, "symmetry": "B2u", "allowed_in": "infrared", "gruneisen_parameter": 1.78, "slope_cm-1_per_GPa": 3.0, "kinetic_energy_and_motion": "Cr 62%, Zr 38%"}, {"frequency_cm-1": 220, "symmetry": "B1u", "allowed_in": "infrared", "gruneisen_parameter": 1.49, "slope_cm-1_per_GPa": 2.6, "kinetic_energy_and_motion": "Zr 57%, Cr 36%"}, {"frequency_cm-1": 230, "symmetry": "Ag", "allowed_in": "Raman", "gruneisen_parameter": 1.7, "slope_cm-1_per_GPa": 3.1, "kinetic_energy_and_motion": "Cr 78%"}, {"frequency_cm-1": 235, "symmetry": "B3u", "allowed_in": "infrared", "gruneisen_parameter": 1.5, "slope_cm-1_per_GPa": 2.8, "kinetic_energy_and_motion": "Cr 95%"}, {"frequency_cm-1": 251, "symmetry": "B2g", "allowed_in": "Raman", "gruneisen_parameter": 1.66, "slope_cm-1_per_GPa": 3.4, "kinetic_energy_and_motion": "Cr 97%"}, {"frequency_cm-1": 299, "symmetry": "B2g", "allowed_in": "Raman", "gruneisen_parameter": 1.77, "slope_cm-1_per_GPa": 4.3, "kinetic_energy_and_motion": "Si 91%; stretches Cr–Si"}, {"frequency_cm-1": 312, "symmetry": "B3u", "allowed_in": "infrared", "gruneisen_parameter": 1.76, "slope_cm-1_per_GPa": 4.4, "kinetic_energy_and_motion": "Si 87%; stretches Cr–Si"}, {"frequency_cm-1": 331, "symmetry": "B1u", "allowed_in": "infrared", "gruneisen_parameter": 1.54, "slope_cm-1_per_GPa": 4.1, "kinetic_energy_and_motion": "Si 85%; stretches Cr–Si"}, {"frequency_cm-1": 341, "symmetry": "Ag", "allowed_in": "Raman", "gruneisen_parameter": 1.69, "slope_cm-1_per_GPa": 4.7, "kinetic_energy_and_motion": "Si 70%, Cr 25%; stretches Cr–Si"}, {"frequency_cm-1": 341, "symmetry": "Au", "allowed_in": "neither Raman nor infrared", "gruneisen_parameter": 1.56, "slope_cm-1_per_GPa": 4.3, "kinetic_energy_and_motion": "Si 90%; stretches Cr–Si"}, {"frequency_cm-1": 345, "symmetry": "B3g", "allowed_in": "Raman", "gruneisen_parameter": 1.65, "slope_cm-1_per_GPa": 4.6, "kinetic_energy_and_motion": "Si 87%; stretches Cr–Si"}, {"frequency_cm-1": 350, "symmetry": "B1g", "allowed_in": "Raman", "gruneisen_parameter": 1.68, "slope_cm-1_per_GPa": 4.7, "kinetic_energy_and_motion": "Si 83%; stretches Cr–Si"}, {"frequency_cm-1": 353, "symmetry": "B2u", "allowed_in": "infrared", "gruneisen_parameter": 1.61, "slope_cm-1_per_GPa": 4.6, "kinetic_energy_and_motion": "Si 83%; stretches Cr–Si"}, {"frequency_cm-1": 355, "symmetry": "B2g", "allowed_in": "Raman", "gruneisen_parameter": 1.4, "slope_cm-1_per_GPa": 4.0, "kinetic_energy_and_motion": "Si 90%; stretches Cr–Si"}, {"frequency_cm-1": 364, "symmetry": "Ag", "allowed_in": "Raman", "gruneisen_parameter": 1.47, "slope_cm-1_per_GPa": 4.3, "kinetic_energy_and_motion": "Si 83%; stretches Cr–Si"}, {"frequency_cm-1": 371, "symmetry": "B3u", "allowed_in": "infrared", "gruneisen_parameter": 1.53, "slope_cm-1_per_GPa": 4.6, "kinetic_energy_and_motion": "Si 81%; stretches Cr–Si"}, {"frequency_cm-1": 374, "symmetry": "B1u", "allowed_in": "infrared", "gruneisen_parameter": 1.46, "slope_cm-1_per_GPa": 4.4, "kinetic_energy_and_motion": "Si 77%, Cr 20%; stretches Cr–Si"}], "bulk_modulus_GPa": 124, "percent_change_of_axes_for_1_percent_of_volume": {"a": 0.25, "b": 0.47, "c": 0.27}}, "ground_state": {"method": "r²SCAN", "program": "dft", "energy_above_hull_meV_per_atom": 25, "magnetic_order": "antiferromagnetic"}, "notes_on_the_results": {"notes": ["If it's really a metal, free electrons largely hide the infrared lines.", "A separate calculation of its harmonic spectrum, by frozen waves, found no imaginary mode at its own wavevectors.", "The remaining notes are on the crystal's structure and ground state.", "The crystal lies 25 meV per atom above another structure of this formula, one built by analogy with a form of ZrVSi, in space group P4/nmm."]}, "run_times": {"this_property": ["r²SCAN relaxation in a fixed cell, 6 runs (12 atoms, 480 k-points, spin-polarised): from 37 s to 82 s (both of those: 2 steps) on 16 vCPUs, summing to 6.3 min.", "r²SCAN finite-difference Γ-point phonons with their ground state, 3 runs (12 atoms, 480 k-points, spin-polarised): 20 to 23 min each on 16 vCPUs (AMD EPYC), summing to 64 min.", "Together these used 19 vCPU-hours."]}}